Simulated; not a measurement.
{"formula": "C14H9ClN2", "space_group": "P2_1", "property": "Bader charges", "method": {"name": "r²SCAN+rVV10, with Bader's analysis of the density", "program": "our DFT code", "known_error": "In our tests on over 100 crystals, our DFT code's and VASP's mean charges of an element differed by 0.01 e in the median, and by about 0.3 e at most, in perchlorates, where our DFT code's match a calculation with all the electrons."}, "notes": ["Sites are numbered by element in the order of the structure's list, and are given only where an element's atoms differ by 0.05 e or more.", "A Bader charge is not an oxidation state: in a salt it's usually smaller, and in an alloy it also counts how the atoms share the space.", "Our own script averages the atoms' charges, and gives any maximum of the density on a bond between two like atoms of a non-metal or metalloid to those atoms.", "The remaining notes are on the crystal's structure and ground state.", "In a crystal of molecules, the gap in r²SCAN+rVV10 was typically 35 to 45% narrower than by G₀W₀ in our tests."], "values": {"mean_charges_e": {"C": 0.15, "H": 0.08, "N": -1.27, "Cl": -0.24}, "charges_of_unlike_sites_e": {"C1": 0.6, "C2": 0.54, "C3": 0.61, "C4": -0.02, "C5": 0.51, "C6": 0.0, "C7": -0.02, "C8": 0.03, "C9": -0.06, "C10": 0.04, "C11": -0.03, "C12": -0.04, "C13": -0.03, "C14": -0.04, "H1": 0.1, "H2": 0.11, "H3": 0.08, "H4": 0.09, "H5": 0.08, "H6": 0.09, "H7": 0.05, "H8": 0.05, "H9": 0.05}, "mean_basin_volumes_Å3": {"C": 10.0, "H": 6.5, "N": 15.3, "Cl": 29.3}}, "structure": {"cell": {"a": 9.313, "b": 4.698, "c": 12.283, "beta": 103.81}, "sites": [["C", "2a", 0.0224, 0, 0.3782], ["C", "2a", 0.0524, 0.7354, 0.8255], ["C", "2a", 0.0938, 0.9171, 0.2923], ["C", "2a", 0.0964, 0.8672, 0.9314], ["C", "2a", 0.1224, 0.8171, 0.7393], ["C", "2a", 0.205, 0.0705, 0.951], ["C", "2a", 0.2115, 0.6997, 0.312], ["C", "2a", 0.2333, 0.0277, 0.7599], ["C", "2a", 0.2551, 0.553, 0.4139], ["C", "2a", 0.273, 0.1487, 0.8646], ["C", "2a", 0.2831, 0.6371, 0.2267], ["C", "2a", 0.3663, 0.3489, 0.4291], ["C", "2a", 0.3936, 0.4335, 0.2422], ["C", "2a", 0.4359, 0.2879, 0.3436], ["H", "2a", 0.0429, 0.8081, 0.9974], ["H", "2a", 0.0541, 0.9047, 0.4612], ["H", "2a", 0.2032, 0.596, 0.4824], ["H", "2a", 0.2376, 0.1736, 0.0321], ["H", "2a", 0.2512, 0.7514, 0.1482], ["H", "2a", 0.2855, 0.0882, 0.6934], ["H", "2a", 0.3988, 0.2352, 0.508], ["H", "2a", 0.4481, 0.3898, 0.1753], ["H", "2a", 0.4779, 0.6277, 0.6448], ["N", "2a", 0.0552, 0.0357, 0.192], ["N", "2a", 0.0824, 0.6925, 0.6366], ["Cl", "2a", 0.4103, 0.4059, 0.8943]], "relaxed_in": "r²SCAN+rVV10", "starting_structure": "a measured one from the Crystallography Open Database"}, "ground_state": {"method": "r²SCAN+rVV10", "program": "our DFT code", "energy_above_hull_meV_per_atom": 263, "magnetic_order": "none"}, "notes_on_the_results": {"notes": ["The remaining notes are on the crystal's structure and ground state.", "Its volume ends 6% smaller than in the measured structure from which it began. The calculation leaves out thermal and zero-point expansion."]}, "run_times": {"this_property": ["Our DFT code, r²SCAN+rVV10 single point with Bader charges (52 atoms, 72 k-points): 41 s on 16 vCPUs (AMD EPYC)."]}}